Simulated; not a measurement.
{"formula": "GeNbS3", "space_group": "Pnma", "property": "plasma frequency and Fermi velocity", "method": {"name": "r²SCAN+rVV10", "program": "The DFT code and BoltzTraP2 26.3.1", "known_error": "In our tests on 28 metals, its plasma frequencies missed the measured ones by 13% in the median and were mostly too high, most of all in the magnets Fe and FeSn, at 1.7 and 2.6 times the measured."}, "notes": ["BoltzTraP2 interpolated the bands from 240 irreducible k-points. The sums over the Fermi surface are at 300 K, without spin–orbit coupling. The plasma frequency is Drude's, unscreened. All electrons are taken to have one mean free path λ, which isn't calculated. Correlations that make electrons heavier are left out."], "caution": "Some of these results are doubtful; see the notes after them.", "structure": {"cell": {"a": 12.05, "b": 3.415, "c": 10.79}, "sites": [["Ge", "4c", 0.1283, 0.25, 0.1181], ["Nb", "4c", 0.4603, 0.25, 0.8828], ["S", "4c", 0.0053, 0.25, 0.8491], ["S", "4c", 0.1842, 0.25, 0.3335], ["S", "4c", 0.3925, 0.25, 0.0949]], "relaxed_in": "r²SCAN+rVV10", "starting_structure": "a calculated one from the Alexandria database"}, "values": {"plasma_frequency_eV": 2.0, "rms_fermi_velocity_1e5_m_per_s": 2.97, "resistivity_times_mean_free_path_1e-16_ohm_m2": 39.0, "lowest_plasma_frequency_eV": 0.66, "highest_plasma_frequency_eV": 3.27, "resistivity_times_mean_free_path_along_best_axis_1e-16_ohm_m2": 15.0, "resistivity_times_mean_free_path_along_worst_axis_1e-16_ohm_m2": 278}, "ground_state": {"method": "r²SCAN+rVV10", "program": "dft", "energy_above_hull_meV_per_atom": 103, "magnetic_order": "none"}, "notes_on_the_results": {"notes": ["The plasma frequency is 3.27 eV along b, 0.91 along c and 0.66 along a, with a root mean square of 2.00. On their own k-mesh, these sums have 0.39 states per eV and atom at the Fermi level.", "The resistivity times λ is 15.0 × 10⁻¹⁶ Ω m² along b, 152 along c and 278 along a, with a harmonic mean of 39.0.", "Its free electrons move almost only along one direction. Such a metal often opens a gap by a Peierls distortion, which needs a larger cell or less symmetry than the relaxation allows."]}, "run_times": {"this_property": ["r²SCAN+rVV10 single point with band energies, 5 runs (20 atoms, 108 k-points): from 12 s (bands at 44 k-points) to 40 s (bands at 320 k-points) on 16 vCPUs (AMD EPYC), summing to 2.3 min.", "BoltzTraP2, band interpolation and Boltzmann transport, 3 runs (20 atoms, 6 bands): from 2 s (44 irreducible k-points) to 3 s (240 irreducible k-points) on 4 vCPUs (AMD EPYC), summing to 7 s.", "Together these used 37 vCPU-minutes."]}}